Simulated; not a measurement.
{"formula": "Ba2Mg3In5", "space_group": "Ibam", "property": "relaxed structure and formation energy", "method": {"name": "r²SCAN", "program": "dft", "known_error": "On alloys and other crystals with few anions or none in our tests, it missed measured formation enthalpies by 0.05 eV per atom and volumes by 1.5% on average. Its competing phases and elements may have used any of our builds. Put on one zero, their energies agreed within 0.13 meV per atom in nine of ten, but about one magnetic run in fifty ended in another state."}, "notes": ["A learned potential took the relaxation's first steps, and DFT finished it. No distortion of lower symmetry was looked for, except any that an order of spins or orbitals brings, so the crystal may be unstable against one.", "The hull is built from a list of measured and predicted phases of these elements, in the same method. Most of those were relaxed by a learned potential and then loosely by DFT, which in a few left the potential's cell as it was.", "The states at the Fermi level are averaged over about 0.1 eV.", "A label such as Mg1 counts that element's sites, in the structure's order.", "The formation energy is relative to bcc Ba, hcp Mg and tetragonal In."], "values": {"formation_energy_eV_per_atom": -0.429, "energy_above_hull_meV_per_atom": 35, "cohesive_energy_eV_per_atom": 2.55, "band_gap_eV": 0.0, "states_at_fermi_level_per_eV_per_atom": 0.37, "unenhanced_sommerfeld_coefficient_mJ_per_K2_per_mol_of_atoms": 0.87, "density_g_per_cm3": 5.16, "volume_Å3_per_atom": 29.68, "magnetic_order": "none", "dimensions_of_bonding": 3, "is_polar": false, "nearest_neighbours_Å": {"Mg–In": 2.87, "In–In": 2.96, "Ba–In": 3.7}, "neighbours": {"Ba": "10 In at 3.70 to 3.95 Å and 6 Mg at 3.75 to 4.03 Å", "Mg1": "6 In (4 at 2.99 and 2 at 3.31 Å), 2 Mg at 3.46 Å and 4 Ba at 4.03 Å [distorted cuboctahedron]", "Mg2": "5 In (1 at 2.87, 2 at 2.92 and 2 at 2.99 Å) and 4 Ba (2 at 3.75, 1 at 3.77 and 1 at 3.78 Å)", "In1": "4 Mg at 2.92 Å, 4 In (2 at 3.46 and 2 at 3.59 Å) and 4 Ba at 3.90 Å [distorted cuboctahedron]", "In2": "5 In (2 at 2.96, 2 at 3.46 and 1 at 3.59 Å), 3 Mg (2 at 2.99 and 1 at 3.31 Å) and 4 Ba (2 at 3.94 and 2 at 3.95 Å) [distorted cuboctahedron]", "In3": "3 Mg (1 at 2.87 and 2 at 2.99 Å), 2 In at 2.96 Å and 4 Ba (1 at 3.70, 1 at 3.72 and 2 at 3.74 Å)"}, "lowest_mixture_of_other_formulas": [{"formula": "BaMg2In2", "space_group": "I4/mmm", "share_of_atoms": 0.5, "formation_energy_eV_per_atom": -0.421, "structure_is_from": "the Materials Project"}, {"formula": "BaMgIn3", "space_group": "I-4m2", "share_of_atoms": 0.5, "formation_energy_eV_per_atom": -0.5, "structure_is_from": "the Materials Project"}], "energy_above_that_mixture_meV_per_atom": 32}, "structure": {"cell": {"a": 12.427, "b": 13.809, "c": 6.919}, "sites": [["Ba", "8j", 0.2436, 0.3733, 0], ["Mg", "4a", 0, 0, 0.25], ["Mg", "8j", 0.1274, 0.626, 0], ["In", "4b", 0.5, 0, 0.25], ["In", "8g", 0, 0.2398, 0.25], ["In", "8j", 0.1417, 0.1218, 0]], "relaxed_in": "r²SCAN", "before_relaxation": {"source": "a calculated one from the Alexandria database", "space_group": "Ibam", "cell": {"a": 12.398, "b": 13.982, "c": 6.97}, "sites": [["Ba", "8j", 0.2426, 0.3732, 0], ["Mg", "4a", 0, 0, 0.25], ["Mg", "8j", 0.1256, 0.6281, 0], ["In", "4b", 0.5, 0, 0.25], ["In", "8g", 0, 0.2387, 0.25], ["In", "8j", 0.1428, 0.12, 0]]}}, "notes_on_the_results": {"notes": ["The crystal lies 35 meV per atom above another structure of this formula, one built by analogy with a form of Sr₂Mg₃In₅, in space group P-4m2. That structure has a formation energy of −0.463 eV per atom and 29.8 Å³ per atom, and is listed with 10 atoms in its primitive cell. On its own mesh of k-points, that structure's gap is zero in r²SCAN.", "The relaxed crystal is itself among the listed phases, one from Alexandria.", "No moments survive from a start with parallel spins."]}, "run_times": {"relaxation_and_ground_state": ["The learned potential PET-MAD, first guess at the structure, which DFT may not use (20 atoms): 8 s on 4 vCPUs (AMD EPYC).", "r²SCAN single point, 2 runs (20 atoms): 29 s (72 k-points, light settings) and 47 s (24 k-points, spin-polarised) on 4 vCPUs (Intel Xeon).", "r²SCAN single point, 2 runs (20 atoms): 26 s (72 k-points, spin-polarised, light settings) and 28 s (144 k-points) on 16 vCPUs (Intel Xeon).", "r²SCAN relaxation (20 atoms, 81 k-points, 5 steps): 21 s on 16 vCPUs (Intel Xeon).", "r²SCAN single point with band energies (20 atoms, 96 k-points, bands at 76 k-points): 32 s on 16 vCPUs (Intel Xeon).", "Together these used 34 vCPU-minutes."]}}